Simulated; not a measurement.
{"formula": "Mg5NiPd2In2", "space_group": "P4/mbm", "property": "Bader charges", "method": {"name": "r²SCAN, with Bader's analysis of the density", "program": "our DFT code", "known_error": "In our tests on over 100 crystals, our DFT code's and VASP's mean charges of an element differed by 0.01 e in the median, and by about 0.3 e at most, in perchlorates, where our DFT code's match a calculation with all the electrons."}, "notes": ["Sites are numbered by element in the order of the structure's list, and are given only where an element's atoms differ by 0.05 e or more.", "A Bader charge is not an oxidation state: in a salt it's usually smaller, and in an alloy it also counts how the atoms share the space.", "Our own script averages the atoms' charges, and gives any maximum of the density on a bond between two like atoms of a non-metal or metalloid to those atoms.", "Electrons between the atoms, as in an electride, count as an atom's unless the density has a maximum there."], "values": {"mean_charges_e": {"Mg": 1.51, "Ni": -2.63, "Pd": -2.0, "In": -0.47}, "charges_of_unlike_sites_e": {"Mg1": 1.56, "Mg2": 1.5}, "mean_basin_volumes_Å3": {"Mg": 6.7, "Ni": 33.9, "Pd": 30.5, "In": 29.5}}, "structure": {"cell": {"a": 10.97, "c": 3.11}, "sites": [["Mg", "2c", 0, 0.5, 0.5], ["Mg", "8j", 0.0486, 0.1888, 0.5], ["Ni", "2a", 0, 0, 0], ["Pd", "4g", 0.3616, 0.8616, 0], ["In", "4g", 0.1783, 0.6783, 0]], "relaxed_in": "r²SCAN", "starting_structure": "a calculated one from the Alexandria database"}, "ground_state": {"method": "r²SCAN", "program": "our DFT code", "energy_above_hull_meV_per_atom": 105, "magnetic_order": "none"}, "run_times": {"this_property": ["Our DFT code, r²SCAN single point with Bader charges (20 atoms, 256 k-points): 56 s on 16 vCPUs (Intel Xeon)."]}}